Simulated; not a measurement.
{"title": "H(g) + Cl* → HCl(g), at a surface Ge atom on Cl-covered Ge(110)", "sort": "abstraction by a radical", "process": "epitaxy on Ge from the vapour, or its doping, pretreatment or contamination", "equation": "H(g) + Cl* → HCl(g)", "surface": "Cl-covered Ge(110): unreconstructed. Each dangling bond bears Cl. That layer is crowded, so taking an atom from it also relieves strain. The site is a surface Ge atom. In the equation, * marks a group on the surface.", "molecules": ["atomic hydrogen"], "series": [{"series": "abstraction by a radical, as the crystal changes (reaction: H(g) + Cl* → HCl(g); face: (110); cover of the other sites: Cl)", "what_changes": "the crystal", "here": "Ge, at a surface Ge atom"}, {"series": "abstraction by a radical, as the face changes (reaction: H(g) + Cl* → HCl(g); crystal: Ge; cover of the other sites: Cl; at a surface Ge atom)", "what_changes": "the face", "here": "(110)"}, {"series": "abstraction by a radical, as the reaction changes (crystal: Ge; face: (110); cover of the other sites: Cl; at a surface Ge atom)", "what_changes": "the reaction", "here": "H(g) + Cl* → HCl(g)"}], "method": {"slab": "The slab has 5 atomic layers, and was built at the bulk's r²SCAN+rVV10 lattice constants. Its lowest layer is held, as is the underside's ending of H. The top's reconstruction and cover were chosen, and weren't tested against others. For this record DFT relaxed all but the 24 held atoms of the slab's 84 (Ge₆₀H₁₂Cl₁₂), in a periodic cell of 12.00 by 11.31 Å at 90° (1.36 nm²) that is 27.5 Å high.", "dft": "Plane-wave PAW DFT in our DFT code, with a cutoff of 510 eV (around which the plane waves fade out), a 2×2 mesh of k-points shifted from Γ by 0.5 and 0.5 of a step, Gaussian smearing of 0.02 eV and a dipole correction. Each gas is one molecule in a box, at the same cutoff. Structures were converged on r²SCAN+rVV10's own forces, to 0.03 eV/Å unless a doubt says otherwise, by our optimiser, in which a learned potential only chooses the next point. Each energy is then a single point with a search for lower electronic states, magnetic ones included. The values in HSE06-D3(BJ), rev-vdW-DF2 and RPBE are such single points on r²SCAN+rVV10's structures, and not those methods' own minima or saddles. RPBE has no dispersion term, so can put a state that dispersion binds, as it does a large adsorbed molecule, far too high.", "search": "Paths were searched with the potential PET-MAD (PET-MAD-S 1.6, learned from r²SCAN without spin), with D3(BJ) added. From 1 choice of reacting atoms it relaxed 80 poses with the bonds half made, tried to climb from 2 of them to saddles, and drove the bonds from 10 other starts, and found 8 paths, repeats included. One of the lowest paths was then tried in DFT. Each saddle has a negative curvature in DFT, and was followed down on both sides. A lower path, or another reaction altogether, may exist. Any barrier between the gas and the path's start wasn't searched for in DFT.", "clusters": "A value “on a cluster” is the slab's in HSE06-D3(BJ), plus the named method's less HSE06-D3(BJ)'s on H10ClGe4, which is cut from each structure around the reacting atoms, with H on its 9 cut bonds. A gas is its own cluster. Those runs are our DFT code's, all-electron and scalar-relativistic, with the functionals in x2c-TZVPPall with added diffuse functions, and with no counterpoise correction. CCSD(T) is on restricted Hartree–Fock orbitals, with a frozen core and frozen natural orbitals, in x2c-TZVPPall, and MP2 adds the step to x2c-QZVPPall with diffuse functions, without extrapolating. Whatever the cluster leaves out, such as most of a molecule's binding by dispersion, stays the hybrid's.", "zero_point_terms": "They are harmonic, from the vibrations of 6 atoms at and around the reacting bonds, with all the others held. Each is for r²SCAN+rVV10's own states, and needn't suit a method whose value is between others.", "warnings": "The optimiser's points go through the program's interface for dynamics, which can warn of a trajectory's energy whenever the search jumps to an unrelated structure. A real change of electronic state at a given structure shows against its single point, and is then listed as a doubt."}, "known_errors": ["This sort of step missed our check against measurements. Against 3 measured activation energies for an H atom to take hydrogen from silicon or diamond, with zero-point terms added and the lowest of our mechanisms for each, r²SCAN+rVV10 was off by 0.15 eV on average (131% of their mean size), and too low in each. Most of that error is diamond's, as silicon has almost no barrier.", "In 94 random steps of this kind, a second search with two to four times the tries found a path more than 0.1 eV lower, or one with no barrier, in 6, where barriers averaged 1.0 eV. Six slower ones hadn't ended, and neither search can find a mechanism that wasn't among its routes.", "On our structures, mostly of non-metals, VASP's single points repeated 133 of r²SCAN+rVV10's barriers to 0.008 eV on average (1% of their mean size), and 159 reaction energies to 0.012 eV (1%). A finer k-mesh moved such values by under 0.01 eV on average (under 1%), and by 0.17 eV at most.", "Energies are electronic ones, extrapolated to no smearing, with no zero-point, thermal or entropy terms and no spin–orbit coupling. They hold for this slab and coverage, and the slab's size wasn't varied for this case."], "reacting_bonds": {"site_and_mechanism": "the radical bonds to the Cl atom", "bonds_to_form": ["H85–Cl83"], "bonds_to_break": ["Ge8–Cl83"]}, "outcome": "One saddle was found on the path. The path's largest rise is from the path's end to the products apart.", "values": [{"quantity": "barrier", "definition": "The energy of the saddle less that of intermediate 1. That minimum lies above the reactants apart in ωB97M-V on a cluster, so there the rise from the gas is larger.", "eV": {"r²SCAN+rVV10": 0.05, "CCSD(T) on a cluster": 0.16, "HSE06-D3(BJ)": 0.11, "rev-vdW-DF2": 0.0, "RPBE": 0.03, "ωB97M-V on a cluster": 0.2}, "agreement": "The slab's 3 methods with dispersion span 0.11 eV.", "zero_point_term_to_add_eV": {"r²SCAN+rVV10": -0.02}}, {"quantity": "saddle's energy from the gas", "definition": "The energy of the saddle less that of the reactants apart. It's negative where the saddle lies below the gas's level.", "eV": {"r²SCAN+rVV10": -0.07, "CCSD(T) on a cluster": 0.19, "HSE06-D3(BJ)": 0.11, "rev-vdW-DF2": -0.17, "RPBE": 0.07, "ωB97M-V on a cluster": 0.23}, "agreement": "The slab's 3 methods with dispersion disagree on the sign, and span 0.28 eV. RPBE, without dispersion, has the opposite sign to r²SCAN+rVV10. CCSD(T) on a cluster has the opposite sign to r²SCAN+rVV10. ωB97M-V on a cluster has the opposite sign to r²SCAN+rVV10.", "zero_point_term_to_add_eV": {"r²SCAN+rVV10": 0.01}}, {"quantity": "reverse barrier", "definition": "The energy of the saddle less that of the path's end.", "eV": {"r²SCAN+rVV10": 1.66, "CCSD(T) on a cluster": null, "HSE06-D3(BJ)": 1.72, "rev-vdW-DF2": 1.89, "RPBE": 2.04, "ωB97M-V on a cluster": null}, "agreement": "The slab's 3 methods with dispersion span 0.23 eV, or 14% of r²SCAN+rVV10's value.", "zero_point_term_to_add_eV": {"r²SCAN+rVV10": -0.17}}, {"quantity": "largest rise", "definition": "Each method's own largest rise from one state to a later one, between the reactants and the products, among the states that it calculated. In r²SCAN+rVV10 it's from the path's end to the products apart.", "eV": {"r²SCAN+rVV10": 0.31, "CCSD(T) on a cluster": null, "HSE06-D3(BJ)": 0.32, "rev-vdW-DF2": 0.3, "RPBE": 0.07, "ωB97M-V on a cluster": null}, "agreement": "The slab's 3 methods with dispersion span 0.02 eV, or 6% of r²SCAN+rVV10's value.", "zero_point_term_to_add_eV": {"r²SCAN+rVV10": -0.03}}, {"quantity": "adsorption energy", "definition": "The energy of intermediate 1 less that of the reactants apart. It's negative where the gas binds, before it reacts. Only places near the reacting sites were searched.", "eV": {"r²SCAN+rVV10": -0.11, "CCSD(T) on a cluster": 0.02, "HSE06-D3(BJ)": 0.0, "rev-vdW-DF2": -0.18, "RPBE": 0.03, "ωB97M-V on a cluster": 0.03}, "agreement": "The slab's 3 methods with dispersion span 0.18 eV, or 164% of r²SCAN+rVV10's value. ωB97M-V on a cluster has the opposite sign to r²SCAN+rVV10.", "zero_point_term_to_add_eV": {"r²SCAN+rVV10": 0.03}}, {"quantity": "reaction energy", "definition": "The energy of the products apart less that of the reactants apart. It's negative where the step releases energy. The surface after was relaxed from this path's end, and may not be in its lowest form.", "eV": {"r²SCAN+rVV10": -1.42, "CCSD(T) on a cluster": null, "HSE06-D3(BJ)": -1.29, "rev-vdW-DF2": -1.77, "RPBE": -2.05, "ωB97M-V on a cluster": null}, "agreement": "The slab's 3 methods with dispersion agree on the sign, and span 0.48 eV, or 34% of r²SCAN+rVV10's value. RPBE, without dispersion, has the same sign as r²SCAN+rVV10.", "zero_point_term_to_add_eV": {"r²SCAN+rVV10": 0.14}}, {"quantity": "reaction energy before anything leaves", "definition": "The energy of the path's end less that of the reactants apart.", "eV": {"r²SCAN+rVV10": -1.73, "CCSD(T) on a cluster": null, "HSE06-D3(BJ)": -1.6, "rev-vdW-DF2": -2.07, "RPBE": -1.98, "ωB97M-V on a cluster": null}, "agreement": "The slab's 3 methods with dispersion agree on the sign, and span 0.47 eV, or 27% of r²SCAN+rVV10's value. RPBE, without dispersion, has the same sign as r²SCAN+rVV10.", "zero_point_term_to_add_eV": {"r²SCAN+rVV10": 0.17}}, {"quantity": "desorption energy of what leaves", "definition": "The energy of the products apart less that of the path's end. It includes the surface's relaxation afterwards, and no barrier to it was searched for.", "eV": {"r²SCAN+rVV10": 0.31, "CCSD(T) on a cluster": null, "HSE06-D3(BJ)": 0.32, "rev-vdW-DF2": 0.3, "RPBE": -0.08, "ωB97M-V on a cluster": null}, "agreement": "The slab's 3 methods with dispersion agree on the sign, and span 0.02 eV, or 6% of r²SCAN+rVV10's value. RPBE, without dispersion, has the opposite sign to r²SCAN+rVV10.", "zero_point_term_to_add_eV": {"r²SCAN+rVV10": -0.03}}], "rate_constants": {"about": "log₁₀ of rates in s⁻¹ over one saddle at one site, by harmonic transition-state theory. Each takes its method's energies, and r²SCAN+rVV10's quantum vibrations of the atoms that the zero-point terms cover, with those under 50 cm⁻¹ raised to that. The spread is that of the methods with dispersion. It isn't the whole error, since tunnelling, other paths, anharmonic motion and the other atoms' entropy are left out. None is given where a barrier is too low for the theory, or from a molecule that the method binds by under 3kT. They haven't been checked against measurements, and aren't rates of growth or etching.", "tables": [{"of": "From the gas over the saddle. It's for a free site and an ideal gas at 1 Torr, and holds while adsorbed molecules mostly desorb again. None is given where they would mostly fill the site.", "rates": [{"celsius": 300, "log10_per_second": {"r²SCAN+rVV10": null, "CCSD(T) on a cluster": 4.6, "HSE06-D3(BJ)": 5.3, "rev-vdW-DF2": null, "RPBE": 5.7, "ωB97M-V on a cluster": 4.3}}, {"celsius": 400, "log10_per_second": {"r²SCAN+rVV10": null, "CCSD(T) on a cluster": 4.9, "HSE06-D3(BJ)": 5.5, "rev-vdW-DF2": null, "RPBE": null, "ωB97M-V on a cluster": 4.6}}, {"celsius": 500, "log10_per_second": {"r²SCAN+rVV10": null, "CCSD(T) on a cluster": 5.1, "HSE06-D3(BJ)": null, "rev-vdW-DF2": null, "RPBE": null, "ωB97M-V on a cluster": 4.8}}]}, {"of": "Backwards from the path's end over the saddle. The molecule can desorb instead, so this doesn't rank gases by how readily they react.", "rates": [{"celsius": 300, "log10_per_second": {"r²SCAN+rVV10": -0.4, "HSE06-D3(BJ)": -1.0, "rev-vdW-DF2": -2.5, "RPBE": null}, "spread_in_decades": 2.1}, {"celsius": 400, "log10_per_second": {"r²SCAN+rVV10": 1.6, "HSE06-D3(BJ)": 1.1, "rev-vdW-DF2": -0.2, "RPBE": null}, "spread_in_decades": 1.8}, {"celsius": 500, "log10_per_second": {"r²SCAN+rVV10": 3.1, "HSE06-D3(BJ)": 2.7, "rev-vdW-DF2": 1.5, "RPBE": null}, "spread_in_decades": 1.6}]}]}, "notes": ["Where two minima follow each other on the path, the saddle between them wasn't located. They can differ in conformation or in bonding.", "In the potential, 8 of the 8 paths that were found reached the product with no saddle.", "CCSD(T) on a cluster gave no energy for the path's end and the surface after the step. A closed shell or a doublet on the cluster can't stand for the slab's spin.", "ωB97M-V on a cluster gave no energy for the path's end and the surface after the step. A closed shell or a doublet on the cluster can't stand for the slab's spin."], "states": {"about": "All of these are r²SCAN+rVV10's, unless a key names another method. An atom's number is its place in the cell, and a bonded neighbour is any atom within about 1.3 times the sum of the covalent radii, which at a saddle can be a mere contact. Energies count from the surface before the step, with any arriving gas far away. An imaginary wavenumber is from DFT's curvature along a direction that the optimiser's model gave, so its size is a lower limit. Stiff vibrations are the harmonic ones above 1300 cm⁻¹, of the atoms around the reacting bonds alone. Bader's charges are left out where their basins were doubtful, and on a slab with covalent bonds between like atoms, where their signs can mislead. Löwdin's are on another scale, and are too positive by the electrons that their orbitals miss, as their mean shows. Atoms' moments are Hirshfeld's. A slab's gap and edges are those of the whole thin slab at its k-points, surface states and underside included, so they aren't the material's own. Those points omit Γ, so they can overstate even the slab's gap, and serve only to compare states. Where a molecule has no bound empty level, its LUMO is a state of its box. The dipole is the whole cell's, and is positive where its positive end is on top.", "in_order": [{"state": "the surface before the step", "is": "a minimum", "lengths_Å": {"Ge8–Cl83": 2.14}, "bonded_neighbours_Å": {"Ge8": "Cl83 2.14, Ge5 2.41, Ge4 2.41, Ge20 2.43", "Cl83": "Ge8 2.14"}, "loewdin_charges_e": {"Ge8": 0.3, "Cl83": -0.18, "mean of all atoms": 0.03}, "gap_eV": {"r²SCAN+rVV10": 1.99, "HSE06-D3(BJ)": 2.4}, "band_edges_from_the_vacuum_eV": {"r²SCAN+rVV10": {"highest_filled": -6.7, "lowest_empty": -4.71}, "HSE06-D3(BJ)": {"highest_filled": -6.96, "lowest_empty": -4.56}}, "dipole_e_Å": -1.37}, {"state": "the arriving gas", "is": "an atom of H", "bonded_neighbours_Å": {"H85": "none"}, "loewdin_charges_e": {"H85": 0.0, "mean of all atoms": 0.0}, "moments_muB": {"molecule": 1.0, "H85": 1.0}}, {"state": "the path's start", "is": "a minimum", "energy_eV": -0.07, "lengths_Å": {"H85–Cl83": 2.99, "Ge8–Cl83": 2.14}}, {"state": "intermediate 1", "is": "a minimum", "energy_eV": -0.11, "lengths_Å": {"H85–Cl83": 3.27, "Ge8–Cl83": 2.15}, "bonded_neighbours_Å": {"Ge8": "Cl83 2.15, Ge5 2.41, Ge4 2.41, Ge20 2.47", "Cl83": "Ge8 2.15", "H85": "none"}, "loewdin_charges_e": {"Ge8": 0.31, "Cl83": -0.17, "H85": -0.01, "mean of all atoms": 0.03}, "moments_muB": {"cell": 1.0, "H85": 0.91}, "gap_eV": {"r²SCAN+rVV10": 1.91, "HSE06-D3(BJ)": 2.32}, "dipole_e_Å": -1.4}, {"state": "the saddle", "is": "a saddle", "energy_eV": -0.07, "lengths_Å": {"H85–Cl83": 2.09, "Ge8–Cl83": 2.19}, "angles_deg": {"Ge8–Cl83–H85": 176}, "imaginary_wavenumber_per_cm": 345, "bonded_neighbours_Å": {"Ge8": "Cl83 2.19, Ge5 2.41, Ge4 2.41, Ge20 2.46", "Cl83": "Ge8 2.19", "H85": "none"}, "loewdin_charges_e": {"Ge8": 0.28, "Cl83": -0.15, "H85": 0.02, "mean of all atoms": 0.03}, "moments_muB": {"cell": 1.0, "H85": 0.77}, "gap_eV": {"r²SCAN+rVV10": 1.83, "HSE06-D3(BJ)": 2.27}, "dipole_e_Å": -1.37}, {"state": "the path's end", "is": "a minimum", "energy_eV": -1.73, "lengths_Å": {"H85–Cl83": 1.29, "Ge8–Cl83": 3.3}, "stiff_vibrations_per_cm": [2789], "bonded_neighbours_Å": {"Ge8": "Ge4 2.43, Ge5 2.43, Ge20 2.43", "Cl83": "H85 1.29", "H85": "Cl83 1.29"}, "loewdin_charges_e": {"Ge8": 0.1, "Cl83": -0.15, "H85": 0.26, "mean of all atoms": 0.03}, "moments_muB": {"cell": 1.0, "Ge8": 0.43}, "gap_eV": {"r²SCAN+rVV10": 0.72, "HSE06-D3(BJ)": 1.05}, "dipole_e_Å": -1.31}, {"state": "the surface after the step", "is": "a minimum", "bonded_neighbours_Å": {"Ge8": "Ge20 2.42, Ge5 2.43, Ge4 2.43"}, "loewdin_charges_e": {"Ge8": 0.09, "mean of all atoms": 0.03}, "moments_muB": {"cell": 1.0, "Ge8": 0.46}, "gap_eV": {"r²SCAN+rVV10": 0.71, "HSE06-D3(BJ)": 1.05}, "band_edges_from_the_vacuum_eV": {"r²SCAN+rVV10": {"highest_filled": -6.43, "lowest_empty": -5.71}, "HSE06-D3(BJ)": {"highest_filled": -6.66, "lowest_empty": -5.61}}, "dipole_e_Å": -1.32}, {"state": "the leaving gas", "is": "a molecule of HCl", "lengths_Å": {"H85–Cl83": 1.28}, "stiff_vibrations_per_cm": [2971], "bonded_neighbours_Å": {"Cl83": "H85 1.28", "H85": "Cl83 1.28"}, "loewdin_charges_e": {"Cl83": -0.19, "H85": 0.28, "mean of all atoms": 0.05}, "homo_lumo_gap_eV": {"r²SCAN+rVV10": 7.77, "HSE06-D3(BJ)": 8.29}}]}, "structures": {"about": "Positions in Å of the reacting groups and the atoms that hold them, with the vacuum along +z. The slab is periodic in its plane, so two bonded atoms may be printed a cell apart. The minima and saddles are r²SCAN+rVV10's.", "the path's start": "Ge4 2.00 4.28 15.14; Ge5 6.00 4.28 15.14; Ge8 4.00 5.62 15.14; Ge20 4.00 7.09 13.20; Cl83 4.01 6.50 17.09; H85 4.07 8.55 19.26", "the saddle": "Ge4 2.01 4.26 15.08; Ge5 5.99 4.26 15.08; Ge8 4.00 5.60 15.23; Ge20 4.00 7.08 13.26; Cl83 4.00 6.13 17.36; H85 4.02 6.79 19.34", "the path's end": "Ge4 2.09 4.37 15.15; Ge5 5.91 4.38 15.13; Ge8 3.99 5.87 15.31; Ge20 4.00 7.04 13.17; Cl83 4.14 5.83 18.61; H85 4.79 4.75 18.32"}, "run_times": ["relaxations with the learned potential PET-MAD and D3(BJ) (84 atoms): 39 s on 8 vCPUs (AMD EPYC).", "search for the step's paths with the learned potential PET-MAD and D3(BJ) (85 atoms): 1,038 s on 16 vCPUs (AMD EPYC).", "r²SCAN+rVV10 relaxation in our DFT code, with the learned potential PET-MAD choosing the steps, 2 runs (83 to 84 atoms): 97 to 953 s each on 16 vCPUs (AMD EPYC, Intel Xeon).", "r²SCAN+rVV10 single point in our DFT code, with a search for lower electronic states, 6 runs (83 to 85 atoms): 143 to 888 s each on 16 vCPUs (AMD EPYC, Intel Xeon, Intel Xeon 6975P-C).", "r²SCAN+rVV10 relaxation of a molecule in our DFT code, with the learned potential PET-MAD choosing the steps, 2 runs (1 to 2 atoms): 19 to 35 s each on 8 vCPUs (AMD EPYC, Intel Xeon).", "r²SCAN+rVV10 single point of a molecule in our DFT code, with a search for lower electronic states, 2 runs (1 to 2 atoms): 34 to 173 s each on 8 vCPUs (AMD EPYC, Intel Xeon).", "r²SCAN+rVV10 search for saddles and their ends in our DFT code, with the learned potential PET-MAD choosing the steps (85 atoms): 7,682 s on 16 vCPUs (Intel Xeon).", "rev-vdW-DF2 single point of a molecule in our DFT code, with a search for lower electronic states, 2 runs (1 to 2 atoms): 10 to 27 s each on 8 vCPUs (AMD EPYC).", "RPBE single point of a molecule in our DFT code, with a search for lower electronic states, 2 runs (1 to 2 atoms): 7 to 15 s each on 8 vCPUs (AMD EPYC).", "HSE06-D3(BJ) single point of a molecule in our DFT code, with a search for lower electronic states, 2 runs (1 to 2 atoms): 8 to 29 s each on 8 vCPUs (AMD EPYC).", "rev-vdW-DF2 single point in our DFT code, with a search for lower electronic states (84 atoms): 103 s on 16 vCPUs (AMD EPYC).", "RPBE single point in our DFT code, with a search for lower electronic states (84 atoms): 72 s on 16 vCPUs (AMD EPYC).", "HSE06-D3(BJ) single point in our DFT code, with a search for lower electronic states (84 atoms): 20 s on one H200.", "rev-vdW-DF2 single points on 4 structures in our DFT code, with a search for lower electronic states (85 atoms): 604 s on 16 vCPUs (AMD EPYC).", "RPBE single points on 4 structures in our DFT code, with a search for lower electronic states (85 atoms): 441 s on 16 vCPUs (AMD EPYC).", "HSE06-D3(BJ) single points on 4 structures in our DFT code, with a search for lower electronic states (85 atoms): 3,503 s on 32 vCPUs (Intel Xeon).", "r²SCAN+rVV10 force constants by finite differences in our DFT code, 5 runs (83 to 85 atoms): 500 to 3,300 s each on 16 vCPUs (AMD EPYC, Intel Xeon).", "r²SCAN+rVV10 force constants by finite differences in our DFT code, 2 runs (1 to 2 atoms): 24 to 56 s each on 8 vCPUs (AMD EPYC).", "single points of a molecule or a capped cluster in HSE06-D3(BJ), ωB97M-V, r²SCAN+rVV10, in a triple-zeta basis, in our DFT code, 5 runs (1 to 15 atoms): 3 to 30 s each on 8 vCPUs (AMD EPYC, Intel Xeon).", "CCSD(T) of a molecule or a capped cluster in a triple-zeta basis, with MP2 in a quadruple-zeta one, in our DFT code, 3 runs (14 to 15 atoms): 117 to 296 s each on 16 vCPUs (AMD EPYC, Intel Xeon).", "CCSD(T) of a molecule or a capped cluster in a triple-zeta basis, with MP2 in a quadruple-zeta one, in our DFT code, 2 runs (1 to 2 atoms): 2 to 5 s each on 8 vCPUs (AMD EPYC)."]}